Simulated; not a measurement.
{"formula": "TiPdCuAu", "space_group": "I-4m2", "property": "optical response and colour of a metal", "method": {"name": "r²SCAN", "program": "dft", "known_error": "In our tests on 21 metals, its reflectance near 633 nm missed the measured one by 4 percentage points in the median, but by 19 to 28 in copper, TiN and AuAl₂, and in an earlier test by 38 in VN."}, "notes": ["The spectrum is that of independent particles, without local fields or spin–orbit coupling. The free electrons' damping isn't calculated, but taken as 0.1 eV. The transitions between bands are smeared by 0.1 eV, and their lifetimes, which would smooth peaks and dips, are left out.", "A reflectance is a flat surface's at normal incidence, and the colour is that of its mirror reflection in daylight. They and ε are means over polarisations. The film is free-standing and has that mean ε, and the sunlight is AM1.5G. The sphere is far smaller than the wavelength, and a value for a range is a mean over photon energy.", "r²SCAN puts the filled d bands of Cu and Au too high, so any transitions from them begin too low, in a true metal by some tenths of an eV. These are the figures of the magnetic order that is given, and can change much with that order. The plasma energy and colour can be far off if the moments are false.", "The lowest plasmon is taken as the first energy at which ε₁ rises through zero with an ε₂ under 2, or under 5 if that zero is sharp. The strongest peak of energy loss can lie far higher. Over 8 eV ε₁ often grazes zero, so the plasmon can be many eV wide, and another zero could have counted. Its energy hasn't been tested against measurement.", "The remaining notes are on the crystal's structure and ground state.", "r²SCAN can give a metal moments that are too large, or that the real one lacks, and can choose the wrong order."], "caution": "The crystal's structure or ground state is in some doubt; see the notes after the results.", "values": {"unscreened_plasma_energy_of_free_electrons_eV": 4.04, "least_unscreened_plasma_energy_over_polarisations_eV": 2.63, "polarisation_of_plasmon_and_onset": "across c", "lowest_plasmon_eV": 11.16, "interband_onset_eV": null, "reflectance_percent": {"450 nm": 57, "550 nm": 54, "633 nm": 56, "650 nm": 56}, "permittivity_at_633_nm": {"ε1": 7.9, "ε2": 23}, "interband_ε2": {"0.5 eV": 33, "0.75 eV": 25, "1 eV": 29, "1.25 eV": 22, "1.5 eV": 20, "2 eV": 23, "3 eV": 21, "5 eV": 6.1}, "colour_CIELAB": {"L*": 79, "a*": 2, "b*": -2, "C*": 2}, "sunlight_absorbed_by_an_opaque_piece_percent": 45, "daylight_through_a_10_nm_film_percent": 18, "width_of_hyperbolic_range_eV": 0.0, "absorption_of_a_small_sphere_in_water_um2_per_um3": {"400 to 700 nm": 10, "700 to 1350 nm": 4.2}, "mean_interband_ε2_from_800_to_2500_nm": 25}, "structure": {"cell": {"a": 3.797, "c": 8.218}, "sites": [["Ti", "2a", 0, 0, 0], ["Pd", "2b", 0, 0, 0.5], ["Cu", "2c", 0, 0.5, 0.25], ["Au", "2d", 0, 0.5, 0.75]], "relaxed_in": "r²SCAN", "starting_structure": "a calculated one from the Alexandria database"}, "ground_state": {"method": "r²SCAN", "program": "dft", "energy_above_hull_meV_per_atom": 84, "magnetic_order": "ferromagnetic", "kind_of_order_is_decided_in_this_method": false}, "notes_on_the_results": {"notes": ["The free electrons' plasma energy is 4.04 eV (4.6 across c and 2.6 along c). The plasmon is given for light polarised across c, where the crystal conducts best. That polarisation's ε₁ first rises through zero at 1.17 eV, but with an ε₂ of 29 that is too damped to count as a plasmon. The lowest zero that is sharp, or has little loss, is the plasmon at 11.16 eV.", "Up to 8 eV, the mean ε₂ of the transitions between bands has a local peak of 27 at 2.5 eV. For light polarised across c, the ε₂ of the transitions between bands is already over 1 at 0.3 eV, the lowest energy that is looked at, so no onset is given. A clear window, in which it stays under 1 just above the plasmon, is looked for only where the plasmon lies under 5 eV.", "At 633 nm, by axis, ε is −1.5 + 26i across c and 27 + 17i along c. Depending on the polarisation, it reflects 59% across c and 50% along c, a contrast of 8 points by the unrounded values.", "The absorption of a small sphere of it in water has no strong, clear peak between 0.5 and 5 eV, but rises to 87 μm² per μm³ by 5 eV. The sphere's plasmon needs ε₁ near −3.5 and a small ε₂.", "From 0.47 eV to 1.17 eV, ε₁ is negative for one polarisation and positive for another, and that is the widest of several such stretches. But to count as hyperbolic it has to be larger in size than ε₂ in both, and no such range is 0.05 eV wide. Within that stretch it comes nearest at 0.63 eV, where ε is −25 + 38i across c and 12 + 18i along c.", "The remaining notes are on the crystal's structure and ground state.", "The magnetic order is undecided, since the lowest states are too close to rank with confidence."]}, "run_times": {"this_property": ["r²SCAN single point with independent-particle optics (4 atoms, 3,888 k-points, 972-point k-mesh for the optics, 64 bands, k·p interpolation between the k-points, spin-polarised): 94 s on 4 vCPUs (AMD EPYC)."]}}